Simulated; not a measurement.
{"formula": "ZrOS", "space_group": "P2_13", "property": "point defect", "of": {"defect": "O vacancy"}, "method": {"name": "r²SCAN supercell at one k-point, searched from several starting structures in PBEsol, corrected for its size, and set against HSE06's band edges", "program": "VASP 6.6.1, with our DFT code for the band edges and the permittivity, and pydefect 0.10.1 for the correction", "known_error": "Seven anion vacancies' levels were 0.6 eV from measured ones on average; formation energies were 0.5 eV off for Schottky and Frenkel pairs, nearly all in halides, and a like calculation of neutral oxygen vacancies was 0.8 eV off."}, "notes": ["Charges from +2 to 0 were calculated, in a supercell of 48 atoms whose images lie 9.9 Å apart. There, at one mean-value k-point, away from Γ, VASP relaxed six defect structures with PBEsol, and then, with r²SCAN, the best at each charge that the defect held. A relaxation stops, often at its first step in the second functional, once it is predicted to gain under 4 meV more in the first or 8 meV in the second, and that gain is counted. One that runs out of steps may have up to 50 meV left. The size correction (after Kumagai and Oba) uses a static permittivity of 16.9.", "The remaining notes are on the crystal's structure and ground state.", "The gap in r²SCAN is typically 20 to 30% too narrow, by our tests."], "caution": "Some of these results are doubtful; see the notes after them.", "structure": {"cell": {"a": 5.723}, "sites": [["Zr", "4a", 0.3213, 0.3213, 0.3213], ["O", "4a", 0.905, 0.905, 0.905], ["S", "4a", 0.5821, 0.5821, 0.5821]], "relaxed_in": "r²SCAN", "starting_structure": "a measured one from the Crystallography Open Database"}, "values": {"host_band_gap_eV": 3.54, "stable_charges": [2, 1, 0], "further_charges_may_be_stable": true, "transition_levels": [{"charges": "+2/+1", "above_valence_band_eV": 1.7, "below_conduction_band_eV": 1.84}, {"charges": "+1/0", "above_valence_band_eV": 2.26, "below_conduction_band_eV": 1.28}], "formation_energy_with_fermi_level_at_valence_band_top_eV": {"+2": -2.64, "+1": -0.94, "0": 1.32}, "formation_energy_with_fermi_level_in_mid_gap_eV": 0.83, "growth_for_these_energies": {"favours_the_defect": "most", "chemical_potentials_from_elements_at_0_K_eV": {"O": -4.62}, "in_equilibrium_with": ["solid ZrO₂ from the Materials Project", "solid Zr₂S₃ (structure by analogy)"]}, "opposite_growth": {"chemical_potentials_from_elements_at_0_K_eV": {"O": -2.94}, "in_equilibrium_with": ["solid ZrO₂ from the Materials Project", "solid ZrS₃ from the Materials Project"], "adds_to_formation_energy_eV": 1.68}, "unpaired_electrons": {"+2": 0, "+1": 1, "0": 0}, "capture_of_a_carrier": {"charge_before": 2, "captures": "electron", "zero_phonon_line_eV": 1.84, "relaxation_energy_eV": 0.53, "mean_phonon_energy_meV": 26, "huang_rhys_factor": 20.7, "classical_barrier_to_nonradiative_capture_eV": 0.81, "emission_peak_if_radiative_eV": 1.31, "emission_width_at_300_K_eV": 0.41}}, "ground_state": {"method": "r²SCAN", "program": "our DFT code", "energy_above_hull_meV_per_atom": 0, "magnetic_order": "none"}, "notes_on_the_results": {"notes": ["Aligned by the mean electrostatic potential, HSE06's valence-band top lies 0.42 eV below r²SCAN's, and its conduction-band bottom 0.27 eV above r²SCAN's, whose gap is 2.85 eV with the supercell's settings. Unless it is said below, a deep level stays put while those edges move, so its depth changes by that edge's shift.", "At a charge of +2, its 3 nearest Zr (at first 2.09 Å away) move about 0.3 Å outwards. At a charge of +1, with one unpaired electron and 85% of the atoms' spin on three Zr, its 3 nearest Zr (at first 2.09 Å away) move about 0.15 Å outwards. At a charge of 0, its 3 nearest Zr (at first 2.09 Å away) move about 0.05 Å outwards.", "At a charge of +2 the defect can capture an electron from the conduction-band bottom, which frees 1.84 eV. The atoms then move, by 3.6 amu^½ Å in mass-weighted distance, and give 0.53 eV to phonons, so the emission peaks at 1.31 eV. Of that relaxation, 0.17 eV is the correction for the cell's size, mostly for the ions' polarisation beyond it. The motion and its forces are only those within the cell. By the forces that set off that motion, the phonons' mean energy is 26 meV, and so the Huang–Rhys factor is 21. That makes the band 0.27 eV wide at half its height in the cold, and 0.41 eV at 300 K. The two states' parabolas cross 0.81 eV up, which is the classical barrier to capture without light. Any error in HSE06's gap passes into these energies. Stiff modes rule the phonons' mean energy, so the Huang–Rhys factor is a lower bound. In our tests in GaN, this method's emission peaks were 0.15 to 0.9 eV too low.", "No run was made at a negative charge, since the search stops where PBEsol shows no level of the defect's own for more electrons, so such a state isn't ruled out.", "With the Fermi level at the valence-band top, S on O's site and a distant vacancy of S together cost 0.7 eV less, so there this vacancy may turn into such a pair.", "O₂ is taken as no richer than at 1000 K and 1 bar, and all else is at 0 K. With the Fermi level less than 1.32 eV above the valence-band top its energy is below zero, so it would form until it had pushed the Fermi level back.", "HSE06 often makes so wide a gap too narrow, by a few tenths of an eV or, in the widest, by over 2 eV, so levels may lie further from one edge or both than is given, and one just inside the true gap may be missed. The edges' error also passes into the formation energies of charged states, and of those with a shallow or localised carrier.", "The remaining notes are on the crystal's structure and ground state.", "An estimate puts this formula's other structure higher. It rests on a stored DFT result in our DFT code's r²SCAN+rVV10, shifted by a fit to the scale of our DFT code's r²SCAN. Only the shift depends on a structure that a learned potential relaxed."]}, "run_times": {"this_property": ["Our DFT code, r²SCAN single point (12 atoms, 54 k-points): 7 s on 4 vCPUs (AMD EPYC).", "Our DFT code, HSE06 single point with band energies (12 atoms, 54 k-points, bands at 3 k-points): 35 s on 16 vCPUs (AMD EPYC).", "Our DFT code, r²SCAN single point with band energies (12 atoms, 5×5×5 k-mesh, bands at 4 k-points): 8 s on 4 vCPUs (AMD EPYC).", "Our DFT code, r²SCAN DFPT Γ-point phonons, permittivity and Born charges with their ground state (12 atoms, 54 k-points, further k-points of its own for the field's response): 15 s on 16 vCPUs (AMD EPYC).", "pydefect, finite-size charge corrections, 8 runs: 2 s each on 4 vCPUs (Intel Xeon), summing to 16 s.", "Its runs, timed or not, include those on the perfect crystal, and any on an element, but not those behind its hull of competing phases."]}}